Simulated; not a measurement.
{"formula": "AgCoO2", "space_group": "P6_3/mmc", "property": "point defect", "of": {"defect": "N on O's site", "site": ["O", "4f", "1/3", "2/3", 0.1639]}, "method": {"name": "HSE06 supercell at one k-point, with the atoms held where r²SCAN left them after a search in PBEsol, and corrected for its size", "program": "VASP 6.6.1, with our DFT code for the band gap and the permittivities, and pydefect 0.10.1 for the correction"}, "notes": ["Charges from +1 to −1 were calculated, in a supercell of 144 atoms whose images lie 8.6 Å apart. There, at one mean-value k-point, away from Γ, VASP relaxed nine defect structures with PBEsol, and then, with r²SCAN, the best at each charge that the defect held. A relaxation stops, often at its first step in the second functional, once it is predicted to gain under 4 meV more in the first or 8 meV in the second, and that gain is counted. One that runs out of steps may have up to 50 meV left. The size correction (after Kumagai and Oba) uses a static permittivity of 11.2 to 13.1 by axis. Of two sites it is on the one that is lowest at a charge of −1, by 0.00 eV in PBEsol. Its other charges were started only there, and on another site its levels may differ.", "Only the nearest neighbours are listed, so longer bonds may be left out. The host's Co may turn high-spin beside a defect, which wasn't sought, so lower states may have been missed.", "HSE06 may make the gap of a non-magnetic compound of Co far too wide, as it does pyrite's by over 1 eV, so levels may lie nearer one edge or both than is given.", "The remaining notes are on the crystal's structure and ground state.", "r²SCAN puts Cu's and Ag's filled d levels too high, so such a compound's gap is typically 0.8 to 1.5 eV too narrow, and can close."], "values": {"host_band_gap_eV": 2.76, "stable_charges": [0, -1], "transition_levels": [{"charges": "0/-1", "above_valence_band_eV": 1.04, "below_conduction_band_eV": 1.72}]}, "structure": {"cell": {"a": 2.859, "c": 24.565}, "sites": [["Ag", "2a", 0, 0, 0], ["Ag", "2c", "1/3", "2/3", 0.25], ["Co", "4f", "1/3", "2/3", 0.625], ["O", "4e", 0, 0, 0.0861], ["O", "4f", "1/3", "2/3", 0.1639]], "relaxed_in": "r²SCAN", "starting_structure": "a calculated one from the Materials Project"}, "ground_state": {"method": "r²SCAN", "program": "our DFT code", "energy_above_hull_meV_per_atom": 0, "magnetic_order": "none"}, "notes_on_the_results": {"notes": ["VASP then ran HSE06 on three of the defect's structures and on the perfect cell, with the atoms held. Those are the states that were stable in r²SCAN or might become so, and the hybrid hasn't tested any other charge. The valence-band top is the perfect cell's highest level, moved by r²SCAN's step from its k-point to the true top, and the gap of 2.8 eV is HSE06's by our DFT code.", "As the Fermi level rises through the gap, the defect's charge goes from 0 to −1. (0/−1) lies 1.04 eV above the valence-band top and 1.72 eV below the conduction-band bottom. No positive state was found to be stable in the gap (though the crossing (+1/0) lies only 0.08 eV inside the valence band).", "Counting from the valence-band top, the study from r²SCAN's energies, in the same gap, has (0/−1) at 1.57 eV.", "At a charge of −1, it has 3 Co at 1.87 Å and 1 Ag at 2.07 Å, where O had 3 Co at 1.91 Å and 1 Ag at 2.12 Å. At a charge of 0, with one unpaired electron and 67% of the atoms' spin on one N and three Co, it has 3 Co at 1.85 Å and 1 Ag at 2.10 Å, where O had 3 Co at 1.91 Å and 1 Ag at 2.12 Å."], "on_the_method": {"known_error": "Only two deep acceptors' levels were checked, which were 0.06 and 0.13 eV deeper than measured."}}, "run_times": {"this_property": ["Our DFT code, r²SCAN single point (16 atoms, 64 k-points): 5 s on 4 vCPUs (AMD EPYC).", "Our DFT code, HSE06 single point with band energies (16 atoms, 200 k-points, bands at 4 k-points): 2.2 min on 16 vCPUs (Intel Xeon).", "Our DFT code, r²SCAN single point with band energies (16 atoms, 200 k-points, bands at 4 k-points): 9 s on 4 vCPUs (AMD EPYC).", "Our DFT code, r²SCAN DFPT Γ-point phonons, permittivity and Born charges with their ground state (16 atoms, 242 k-points, further k-points of its own for the field's response): 3.3 min on 16 vCPUs (Intel Xeon).", "pydefect, finite-size charge corrections, 11 runs: 2 to 3 s each on 4 vCPUs, summing to 25 s.", "Its runs, timed or not, include those on the perfect crystal, and the semilocal search for the defect's structures."]}}